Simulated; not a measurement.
{"formula": "Ba4Au", "space_group": "Cm", "property": "relaxed structure and formation energy", "method": {"name": "r²SCAN", "program": "dft", "known_error": "On layered and molecular crystals in our tests, it missed measured formation enthalpies by 0.09 eV per atom on average, and without dispersion forces made volumes 4% too large. Its competing phases and elements may have used any of our builds. Put on one zero, their energies agreed within 0.13 meV per atom in nine of ten, but about one magnetic run in fifty ended in another state."}, "notes": ["The values with spin–orbit coupling rest on a further run, with no atom moved and the spins started along c. All the others leave it out.", "The hull is built from a list of measured and predicted phases of these elements, in the same method. Most of those were relaxed by a learned potential and then loosely by DFT, which in a few left the potential's cell as it was.", "In our tests the cohesive energies of 22 transition metals missed by 0.4 eV per atom on average, and a compound carries its elements' errors in proportion.", "The states at the Fermi level are averaged over about 0.1 eV.", "A label such as Ba1 counts that element's sites, in the structure's order.", "The crystal's structure is within 0.1 Å of space group C2/m.", "The formation energy is relative to bcc Ba and fcc Au."], "caution": "Some of these results are doubtful; see the notes after them.", "values": {"formation_energy_eV_per_atom": -0.324, "energy_above_hull_meV_per_atom": 25, "cohesive_energy_eV_per_atom": 2.64, "band_gap_eV": 0.0, "states_at_fermi_level_per_eV_per_atom": 0.77, "unenhanced_sommerfeld_coefficient_mJ_per_K2_per_mol_of_atoms": 1.82, "density_g_per_cm3": 4.89, "volume_Å3_per_atom": 50.64, "magnetic_order": "ferromagnetic", "kind_of_order_is_decided_in_this_method": false, "net_moment_μB_per_formula_unit": 0.42, "formation_energy_with_spin_orbit_eV_per_atom": -0.325, "band_gap_with_spin_orbit_eV": 0.0, "dimensions_of_bonding": 2, "is_polar": false, "nearest_neighbours_Å": {"Ba–Au": 3.4}, "neighbours": {"Ba1": "2 Au at 3.53 Å and 9 Ba at 3.87 to 4.69 Å", "Ba2": "2 Au at 3.52 Å (73° apart) and 9 Ba at 3.89 to 4.69 Å", "Ba3": "2 Au at 3.40 Å (76° apart) and 10 Ba at 3.89 to 4.69 Å", "Ba4": "2 Au at 3.40 Å (76° apart) and 8 Ba at 3.87 to 4.55 Å", "Au": "8 Ba (4 at 3.40, 2 at 3.52 and 2 at 3.53 Å) [cube]"}, "energy_above_that_mixture_meV_per_atom": 25}, "structure": {"cell": {"a": 15.465, "b": 4.174, "c": 10.097, "beta": 129.02}, "sites": [["Ba", "2a", 0, 0, 0], ["Ba", "2a", 0.085, 0, 0.6354], ["Ba", "2a", 0.2628, 0, 0.4849], ["Ba", "2a", 0.8218, 0, 0.1477], ["Au", "2a", 0.5426, 0, 0.3187]], "relaxed_in": "r²SCAN", "before_relaxation": {"source": "a guess, made by putting other elements into a known structure and scaling its cell", "space_group": "I4/m", "cell": {"a": 10.387, "c": 4.61}, "sites": [["Ba", "8h", 0.2172, 0.4143, 0], ["Au", "2a", 0, 0, 0]]}}, "notes_on_the_results": {"notes": ["DFT reaches this structure both by itself and after a learned potential has taken the relaxation's first steps. No distortion of lower symmetry was looked for, except any that an order of spins or orbitals brings, so the crystal may be unstable against one.", "The crystal's relaxation began in space group I4/m with 5 atoms in the primitive cell, and didn't keep that symmetry.", "The strongest bonds, judged by their lengths, form layers, and the shortest contact between those is Ba–Ba at 4.55 Å.", "Another structure of this formula, one from our own calculations in space group I4/mmm, lies 19 meV per atom below the crystal. That structure has a formation energy of −0.343 eV per atom and 57.0 Å³ per atom, and is listed with 5 atoms in its primitive cell. On its own mesh of k-points, that structure's gap is zero in r²SCAN.", "The magnetic order is undecided, since a rougher run with opposed spins, which are slight within the atomic spheres, ended near or below parallel spins and wasn't followed up. DFT often gives a metal weak moments that the real one lacks, so this one's may not be real.", "Its states at the Fermi level have no value with spin–orbit coupling, since the ground state and the further runs with it and without it don't all have the same net moment, which may or may not be the coupling's doing.", "The Ba–Ba contact of 4.55 Å isn't counted as a bond, but is at most 5% longer than the bonds in Ba metal, so the crystal's bonding may well be three-dimensional after all."]}, "run_times": {"relaxation_and_ground_state": ["The learned potential PET-MAD, first guess at the structure, which DFT may not use (5 atoms): 9 s on 4 vCPUs (AMD EPYC).", "r²SCAN single point, 10 runs: from 5 s (5 atoms, 160 k-points, light settings) to 1.7 min (5 atoms, 160 k-points, spin-polarised, light settings) on 4 vCPUs, summing to 4.9 min.", "r²SCAN single point (10 atoms, 96 k-points, spin-polarised, light settings): 2.6 min on 16 vCPUs (Intel Xeon).", "r²SCAN relaxation, 5 runs (5 atoms, spin-polarised): from 25 s (160 k-points, 5 steps) to 3.2 min (160 k-points, 9 steps) on 16 vCPUs (Intel Xeon), summing to 7.5 min.", "r²SCAN relaxation, 3 runs (5 atoms, 81 k-points, spin-polarised): from 28 s to 42 s (both of those: 7 steps) on 4 vCPUs, summing to 98 s.", "r²SCAN single point with band energies (5 atoms, 375 k-points, bands at 270 k-points, spin-polarised): 74 s on 16 vCPUs (Intel Xeon).", "r²SCAN single point with density of states (5 atoms, 81 k-points, 648-point k-mesh for the density of states, spin-polarised): 38 s on 16 vCPUs (Intel Xeon).", "r²SCAN+SOC single point with density of states (5 atoms, 81 k-points, 648-point k-mesh for the density of states): 2.3 min on 16 vCPUs (Intel Xeon).", "Together these used 4.2 vCPU-hours."]}}